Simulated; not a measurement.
{"material": "amorphous Dy₀.₆Al₀.₄O₁.₅ on monolayer WS₂", "family": "amorphous insulators on monolayer channels", "design": {"channel": "WS2", "host": "Dy", "guest": "Al", "share": 0.4, "nitrogen": 0}, "what": "one periodic stack of amorphous Dy₀.₆Al₀.₄O₁.₅ and monolayer WS₂, with two interfaces", "formula": "Al19Dy29W12H8O76S24", "method": "A stack is periodic, with one perfect trigonal prismatic sheet of 12 formula units between the two faces of a film of the insulator. The film was melted and quenched alone by the learned potential PET-MAD, with every mass set to 25 u, and four hydrogens on each face, which extra anions balance (two H₂O in an oxide). Restraints kept it within 21 Å, the anions apart, and each hydrogen on an anion near its face. That potential, with D3's dispersion, laid the sheet on the film and set the stack's height. Then r²SCAN+rVV10 relaxed its atoms for up to about eight steps at Γ, and r²SCAN at one other k-point lined up the sheet and the film's middle by the potentials at their atoms. The insulator's edges are medians over 6 cells of the glass alone, which PET-MAD quenched and r²SCAN relaxed. They are from PBE0 with 1/ε∞ of exact exchange, in one snapshot of PET-MAD's zero-point and 300 K vibrations. The sheet is cut from the 2H crystal, as r²SCAN+rVV10 relaxes that. Its edges are the free sheet's in HSE06, each moved as spin–orbit coupling moves r²SCAN's. The code is our DFT code, but for the crystal, the spin–orbit shifts and the glass's ε∞, which are VASP's.", "check_against_measurements": {"summary": "This method failed its check, against 20 barriers for holes by photoemission on MoS₂ and WS₂ of one or more layers. A change of insulator was 1.31 eV off (root mean square), where 0.5 was allowed and predicting no change gives 1.28. The values were 1.0 eV off, and the worst, one each of TiO₂ and ZnO, 2.5 eV. Three changes of channel on silica were 0.95 eV off, against 0.57. Six conduction edges by internal photoemission were from 0.4 eV too low to 1.4 eV too high. These figures are from before hydrogen was tethered to the anions in the melt. The channel's gap, which the barrier for electrons subtracts, is unchecked, as are the density, the permittivity and the bonds.", "properties": {}}, "known_limit": "Where our DFT code holds a lanthanide's 4f shell in the core, it uses pslibrary's PAW files with an added f projector. That projector was set by agreement with VASP, so a repeat in VASP isn't wholly independent.", "caveats": ["The barriers rest on the dipoles of the film's faces, which the potential and the assumed amount of hydrogen set, and the standard errors leave that out. The potential feels no long-range field, and nothing keeps a film unpolarised. So a stack's barriers are for the film's middle, between faces whose own can differ by 2 eV. An insulator that is grown on a sheet may meet it quite differently, and its screening of the sheet's gap isn't included.", "A stack has a gap if r²SCAN gives it over 0.3 eV at its one k-point. The others are averaged in, and the mean is unsound if they are the majority.", "The learned potential treated Dy as Y. DFT has Dy with its 4f shell in the core, so the edges leave out any 4f levels.", "By our own rule, a cell is partly crystallised if its cations' strongest Bragg peak is over half a perfect crystal's. Glassy ones have 0.15 to 0.4 of it, and some lie between.", "The hybrid's gaps of these glasses can miss those of real films by about 2 eV either way. Silica's is 9.9 eV against a measured 8.9 (Afanas'ev and Stesmans, 2000).", "The quick quench leaves defects in some films, such as molecules of water, or silicon with under four anions."], "this_stack": {"electron_barrier_ev": 2.421, "hole_barrier_ev": 1.741, "r2scan_gap_at_one_k_point_ev": 2.283}, "mean_of_all_stacks": {"electron_barrier_ev": 2.93, "hole_barrier_ev": 1.237, "percent_with_a_gap": 100.0}, "partly_crystallised": false, "strongest_bragg_peak_of_the_cations": 0.207, "closest_pair_across_without_hydrogen": {"atoms": "S–O", "angstrom": 2.86}, "hydrogens_on_no_anion": 0, "oxygens_with_two_or_more_hydrogens": 0, "quench_ps": 14.1, "structure_from_learned_potential": {"lattice_angstrom": [[10.97, 0.0, 0.0], [-5.485, 9.5, 0.0], [0.0, 0.0, 26.275]], "sites_fractional": [["W", 0.1698, 0.6672, 0.0528], ["S", 0.8363, 0.3345, 0.9934], ["S", 0.8356, 0.3345, 0.1123], ["W", 0.3356, 0.0003, 0.0522], ["S", 0.0029, 0.6673, 0.9934], ["S", 0.0029, 0.6672, 0.1124], ["W", 0.1697, 0.1668, 0.0529], ["S", 0.8376, 0.836, 0.9944], ["S", 0.8358, 0.8338, 0.1121], ["W", 0.3362, 0.5012, 0.0529], ["S", 0.0027, 0.1677, 0.9936], ["S", 0.0032, 0.1682, 0.1115], ["W", 0.5036, 0.8345, 0.0527], ["S", 0.1699, 0.501, 0.9933], ["S", 0.1697, 0.5013, 0.1124], ["W", 0.5026, 0.3332, 0.0526], ["S", 0.1691, 0.0008, 0.993], ["S", 0.1704, 0.0012, 0.1122], ["W", 0.6695, 0.6679, 0.0523], ["S", 0.3354, 0.3339, 0.994], ["S", 0.3372, 0.3343, 0.1123], ["W", 0.8359, 0.0015, 0.053], ["S", 0.5032, 0.6677, 0.9931], ["S", 0.504, 0.6681, 0.112], ["W", 0.6698, 0.1676, 0.0529], ["S", 0.3368, 0.8336, 0.9931], ["S", 0.3369, 0.8349, 0.112], ["W", 0.837, 0.501, 0.053], ["S", 0.504, 0.1671, 0.9931], ["S", 0.5019, 0.1664, 0.1114], ["W", 0.004, 0.8344, 0.053], ["S", 0.6699, 0.4999, 0.9931], ["S", 0.6696, 0.5017, 0.1112], ["W", 0.0033, 0.3353, 0.0528], ["S", 0.6701, 0.002, 0.9935], ["S", 0.6692, 0.0014, 0.1125], ["Al", 0.7659, 0.4757, 0.3817], ["O", 0.1276, 0.0033, 0.7877], ["O", 0.7672, 0.735, 0.7746], ["O", 0.8275, 0.3697, 0.7153], ["Al", 0.7073, 0.1881, 0.703], ["O", 0.1164, 0.6099, 0.6713], ["Dy", 0.1485, 0.099, 0.7137], ["O", 0.3435, 0.7642, 0.4189], ["O", 0.4009, 0.8647, 0.2798], ["Al", 0.1706, 0.2229, 0.4895], ["O", 0.8913, 0.9636, 0.3503], ["Dy", 0.8151, 0.6021, 0.5144], ["O", 0.926, 0.9622, 0.6829], ["O", 0.9708, 0.1251, 0.2285], ["O", 0.5871, 0.1806, 0.2937], ["Dy", 0.7894, 0.4128, 0.6199], ["O", 0.4333, 0.5676, 0.8137], ["O", 0.9508, 0.3533, 0.6111], ["Dy", 0.5931, 0.9324, 0.448], ["O", 0.2894, 0.5381, 0.716], ["Al", 0.7216, 0.9032, 0.3244], ["Dy", 0.8569, 0.9364, 0.5145], ["O", 0.7098, 0.938, 0.8041], ["O", 0.2235, 0.8794, 0.5645], ["O", 0.3622, 0.5304, 0.5611], ["O", 0.6669, 0.4495, 0.2996], ["O", 0.1963, 0.4791, 0.3642], ["Dy", 0.9186, 0.3139, 0.5115], ["Dy", 0.2865, 0.3252, 0.5925], ["Al", 0.549, 0.0095, 0.3071], ["Al", 0.3051, 0.4076, 0.383], ["Dy", 0.7357, 0.9037, 0.7259], ["O", 0.0738, 0.2383, 0.541], ["O", 0.3807, 0.1292, 0.7208], ["O", 0.7153, 0.6157, 0.3766], ["O", 0.2963, 0.8205, 0.7237], ["O", 0.1488, 0.8531, 0.4208], ["O", 0.2328, 0.3624, 0.4479], ["O", 0.7285, 0.8066, 0.4439], ["O", 0.6009, 0.3378, 0.8049], ["O", 0.5264, 0.4801, 0.7318], ["O", 0.5867, 0.0407, 0.7383], ["O", 0.0288, 0.9751, 0.5816], ["Al", 0.3052, 0.6863, 0.6864], ["O", 0.4376, 0.2797, 0.8879], ["Dy", 0.9326, 0.8217, 0.4066], ["O", 0.9353, 0.6238, 0.5868], ["O", 0.1745, 0.6975, 0.333], ["Dy", 0.7494, 0.511, 0.756], ["O", 0.3208, 0.226, 0.2614], ["Dy", 0.618, 0.734, 0.8417], ["O", 0.6354, 0.3381, 0.1999], ["O", 0.5062, 0.788, 0.5078], ["O", 0.7331, 0.357, 0.5315], ["Al", 0.8643, 0.1756, 0.2637], ["O", 0.9072, 0.4806, 0.3495], ["O", 0.6082, 0.213, 0.6537], ["Dy", 0.1553, 0.6602, 0.5825], ["O", 0.6312, 0.721, 0.6632], ["Al", 0.3271, 0.9145, 0.4104], ["Al", 0.251, 0.8672, 0.3066], ["O", 0.6063, 0.322, 0.4006], ["Dy", 0.056, 0.4701, 0.2989], ["O", 0.3108, 0.2059, 0.5154], ["O", 0.5303, 0.8512, 0.8854], ["O", 0.7105, 0.0199, 0.2785], ["Al", 0.6118, 0.5685, 0.3195], ["Al", 0.111, 0.7467, 0.7072], ["O", 0.9693, 0.3598, 0.4348], ["Dy", 0.9617, 0.8026, 0.8142], ["O", 0.8787, 0.5853, 0.4338], ["Dy", 0.5512, 0.7533, 0.5848], ["O", 0.4488, 0.5884, 0.4113], ["Dy", 0.1024, 0.0997, 0.2937], ["O", 0.7149, 0.2189, 0.8827], ["O", 0.5987, 0.5034, 0.4778], ["O", 0.8364, 0.1414, 0.6915], ["O", 0.8034, 0.0947, 0.4723], ["O", 0.1358, 0.9265, 0.2941], ["O", 0.4011, 0.0169, 0.8117], ["O", 0.2544, 0.2891, 0.7632], ["O", 0.2134, 0.2192, 0.3642], ["O", 0.594, 0.927, 0.3613], ["O", 0.2712, 0.5584, 0.2635], ["Al", 0.4088, 0.9934, 0.7466], ["Dy", 0.9963, 0.1998, 0.3981], ["Al", 0.5858, 0.543, 0.672], ["O", 0.1218, 0.5671, 0.5059], ["Dy", 0.3853, 0.6866, 0.3361], ["Al", 0.4533, 0.219, 0.6617], ["Dy", 0.3297, 0.5873, 0.4839], ["O", 0.9823, 0.2365, 0.3156], ["O", 0.4383, 0.4457, 0.3351], ["O", 0.9608, 0.8152, 0.4906], ["Al", 0.3727, 0.4725, 0.7585], ["O", 0.6175, 0.727, 0.3054], ["Dy", 0.8651, 0.773, 0.6305], ["O", 0.8029, 0.7404, 0.8813], ["Dy", 0.6037, 0.0418, 0.8373], ["Al", 0.615, 0.6245, 0.431], ["O", 0.3783, 0.0026, 0.352], ["Dy", 0.6779, 0.3813, 0.8814], ["Dy", 0.4459, 0.2399, 0.3341], ["O", 0.872, 0.5561, 0.8397], ["O", 0.424, 0.0359, 0.4596], ["O", 0.1382, 0.2654, 0.6582], ["Dy", 0.5388, 0.2789, 0.4798], ["Dy", 0.0398, 0.3836, 0.6918], ["O", 0.7375, 0.7197, 0.561], ["Dy", 0.1865, 0.963, 0.4953], ["O", 0.1015, 0.8615, 0.6639], ["O", 0.8582, 0.3294, 0.2499], ["O", 0.3704, 0.7452, 0.6268], ["O", 0.0547, 0.0672, 0.457], ["Al", 0.7005, 0.3354, 0.2597], ["O", 0.9908, 0.6818, 0.7545], ["O", 0.2931, 0.1292, 0.6286], ["O", 0.4897, 0.3876, 0.6349], ["Dy", 0.9328, 0.1185, 0.6195], ["Dy", 0.3666, 0.2006, 0.8096], ["O", 0.756, 0.5618, 0.67], ["O", 0.7493, 0.9704, 0.581], ["Al", 0.1706, 0.9623, 0.6084], ["Dy", 0.0767, 0.5875, 0.4125], ["H", 0.5378, 0.3123, 0.2002], ["H", 0.3089, 0.6198, 0.2345], ["H", 0.3419, 0.3219, 0.2566], ["H", 0.9668, 0.1108, 0.1921], ["H", 0.9404, 0.5303, 0.8294], ["H", 0.8246, 0.7666, 0.9166], ["H", 0.4555, 0.816, 0.91], ["H", 0.3843, 0.2751, 0.9177]]}, "structure_after_r2scan": {"lattice_angstrom": [[10.97, 0.0, 0.0], [-5.485, 9.5, 0.0], [0.0, 0.0, 26.275]], "sites_fractional": [["W", 0.1735, 0.7041, 0.0533], ["S", 0.8395, 0.3714, 0.9936], ["S", 0.8404, 0.371, 0.1134], ["W", 0.3396, 0.037, 0.0527], ["S", 0.0065, 0.7041, 0.9938], ["S", 0.0071, 0.7042, 0.1134], ["W", 0.173, 0.2037, 0.0533], ["S", 0.8401, 0.872, 0.9947], ["S", 0.8398, 0.871, 0.1132], ["W", 0.3402, 0.5377, 0.0535], ["S", 0.0062, 0.2043, 0.9935], ["S", 0.0073, 0.2059, 0.1127], ["W", 0.5075, 0.8713, 0.0534], ["S", 0.1739, 0.538, 0.9935], ["S", 0.1732, 0.5376, 0.1132], ["W", 0.5066, 0.3699, 0.0535], ["S", 0.1726, 0.0371, 0.9932], ["S", 0.1741, 0.0377, 0.1131], ["W", 0.6727, 0.7036, 0.0534], ["S", 0.3398, 0.3708, 0.994], ["S", 0.3398, 0.3703, 0.1132], ["W", 0.8396, 0.0387, 0.0536], ["S", 0.5068, 0.704, 0.9937], ["S", 0.5068, 0.7043, 0.1133], ["W", 0.6737, 0.2042, 0.0537], ["S", 0.3404, 0.8701, 0.9933], ["S", 0.3402, 0.8712, 0.1129], ["W", 0.84, 0.5374, 0.0538], ["S", 0.5083, 0.2042, 0.9936], ["S", 0.5049, 0.2018, 0.1126], ["W", 0.0072, 0.871, 0.0536], ["S", 0.6731, 0.5362, 0.9934], ["S", 0.6729, 0.5373, 0.1131], ["W", 0.0067, 0.3717, 0.0531], ["S", 0.6736, 0.0383, 0.9935], ["S", 0.6732, 0.0379, 0.1137], ["Al", 0.7627, 0.4643, 0.3801], ["O", 0.1314, 0.9944, 0.7857], ["O", 0.7661, 0.7305, 0.7731], ["O", 0.8253, 0.3579, 0.7143], ["Al", 0.706, 0.1768, 0.7007], ["O", 0.1134, 0.5971, 0.6714], ["Dy", 0.1498, 0.0894, 0.7115], ["O", 0.3402, 0.75, 0.4195], ["O", 0.4004, 0.8524, 0.2799], ["Al", 0.1685, 0.2098, 0.4895], ["O", 0.8893, 0.9532, 0.3521], ["Dy", 0.8158, 0.5901, 0.5143], ["O", 0.9264, 0.9538, 0.6821], ["O", 0.9617, 0.0999, 0.2293], ["O", 0.5846, 0.169, 0.293], ["Dy", 0.7916, 0.4034, 0.6195], ["O", 0.4401, 0.5687, 0.8117], ["O", 0.954, 0.3451, 0.6113], ["Dy", 0.593, 0.9207, 0.449], ["O", 0.2898, 0.5262, 0.7153], ["Al", 0.7195, 0.891, 0.3259], ["Dy", 0.8554, 0.9231, 0.5149], ["O", 0.7207, 0.9438, 0.8014], ["O", 0.219, 0.8648, 0.5643], ["O", 0.3589, 0.5172, 0.5602], ["O", 0.6682, 0.4374, 0.304], ["O", 0.1956, 0.4673, 0.3646], ["Dy", 0.9191, 0.303, 0.5109], ["Dy", 0.2849, 0.3125, 0.5917], ["Al", 0.5462, 0.9979, 0.308], ["Al", 0.3041, 0.3954, 0.3834], ["Dy", 0.7352, 0.8963, 0.7233], ["O", 0.0716, 0.2254, 0.541], ["O", 0.3804, 0.1178, 0.7196], ["O", 0.7132, 0.6066, 0.3777], ["O", 0.2934, 0.8077, 0.723], ["O", 0.1475, 0.8413, 0.4206], ["O", 0.2278, 0.3485, 0.4478], ["O", 0.7257, 0.7946, 0.4456], ["O", 0.6055, 0.3097, 0.8042], ["O", 0.5287, 0.465, 0.7335], ["O", 0.5847, 0.0288, 0.7355], ["O", 0.027, 0.9633, 0.5818], ["Al", 0.3027, 0.6735, 0.686], ["O", 0.4329, 0.284, 0.8844], ["Dy", 0.9308, 0.8099, 0.4076], ["O", 0.9349, 0.6147, 0.5874], ["O", 0.174, 0.6854, 0.3334], ["Dy", 0.7502, 0.4963, 0.7557], ["O", 0.3202, 0.2175, 0.2624], ["Dy", 0.6252, 0.7406, 0.8389], ["O", 0.6491, 0.3529, 0.2025], ["O", 0.5015, 0.7748, 0.5082], ["O", 0.7352, 0.3471, 0.5318], ["Al", 0.8635, 0.1617, 0.2648], ["O", 0.9061, 0.4677, 0.3494], ["O", 0.6072, 0.2015, 0.6516], ["Dy", 0.1533, 0.6467, 0.5823], ["O", 0.6297, 0.7072, 0.6634], ["Al", 0.3259, 0.9016, 0.4105], ["Al", 0.2502, 0.8546, 0.3064], ["O", 0.6034, 0.3114, 0.4014], ["Dy", 0.0577, 0.4585, 0.2994], ["O", 0.3099, 0.1945, 0.5152], ["O", 0.5332, 0.8574, 0.8797], ["O", 0.7087, 0.0083, 0.2803], ["Al", 0.6097, 0.5575, 0.3208], ["Al", 0.1078, 0.7338, 0.7072], ["O", 0.967, 0.347, 0.4339], ["Dy", 0.96, 0.7976, 0.8123], ["O", 0.8769, 0.5752, 0.4329], ["Dy", 0.5481, 0.7378, 0.5845], ["O", 0.4468, 0.5753, 0.4122], ["Dy", 0.1027, 0.0878, 0.2941], ["O", 0.7066, 0.2091, 0.8883], ["O", 0.5987, 0.4914, 0.4786], ["O", 0.8371, 0.1326, 0.6902], ["O", 0.8036, 0.0826, 0.4735], ["O", 0.1374, 0.9163, 0.2933], ["O", 0.4013, 0.0046, 0.8102], ["O", 0.2566, 0.2799, 0.7628], ["O", 0.2127, 0.2065, 0.3647], ["O", 0.5905, 0.9129, 0.3623], ["O", 0.2726, 0.5495, 0.264], ["Al", 0.4068, 0.9804, 0.7452], ["Dy", 0.9959, 0.1867, 0.3983], ["Al", 0.585, 0.5299, 0.6733], ["O", 0.1162, 0.5528, 0.5057], ["Dy", 0.3838, 0.6754, 0.3371], ["Al", 0.4526, 0.2072, 0.6604], ["Dy", 0.3252, 0.575, 0.4833], ["O", 0.9865, 0.2261, 0.315], ["O", 0.4365, 0.4333, 0.3355], ["O", 0.9608, 0.8034, 0.4908], ["Al", 0.3746, 0.4638, 0.7585], ["O", 0.6162, 0.7155, 0.3057], ["Dy", 0.8623, 0.7613, 0.6302], ["O", 0.8145, 0.7608, 0.8803], ["Dy", 0.6142, 0.0512, 0.8323], ["Al", 0.613, 0.6126, 0.4323], ["O", 0.3786, 0.9901, 0.352], ["Dy", 0.6697, 0.3699, 0.8809], ["Dy", 0.4441, 0.2272, 0.3352], ["O", 0.8594, 0.5494, 0.8408], ["O", 0.423, 0.0243, 0.4595], ["O", 0.1386, 0.2544, 0.6576], ["Dy", 0.5395, 0.2678, 0.4809], ["Dy", 0.0389, 0.3707, 0.6912], ["O", 0.7362, 0.7062, 0.5606], ["Dy", 0.186, 0.9517, 0.4949], ["O", 0.0993, 0.8507, 0.6645], ["O", 0.8577, 0.3155, 0.2506], ["O", 0.367, 0.731, 0.6262], ["O", 0.0529, 0.0537, 0.4573], ["Al", 0.7035, 0.3271, 0.2618], ["O", 0.9871, 0.6686, 0.7549], ["O", 0.2921, 0.1167, 0.6278], ["O", 0.4866, 0.3762, 0.6356], ["Dy", 0.933, 0.1073, 0.6185], ["Dy", 0.3639, 0.1864, 0.8073], ["O", 0.7555, 0.5498, 0.6704], ["O", 0.7468, 0.9527, 0.5824], ["Al", 0.1681, 0.9488, 0.6084], ["Dy", 0.0735, 0.5755, 0.4124], ["H", 0.554, 0.3357, 0.2035], ["H", 0.3141, 0.6166, 0.2367], ["H", 0.3398, 0.3135, 0.2591], ["H", 0.9246, 0.0414, 0.1997], ["H", 0.9337, 0.5293, 0.8333], ["H", 0.8388, 0.8015, 0.9138], ["H", 0.4411, 0.8144, 0.8947], ["H", 0.3814, 0.309, 0.9077]]}, "definitions": "The barrier for holes is the channel's valence edge less the insulator's, and that for electrons is the insulator's conduction edge less the channel's. By our own rule, the glass's valence edge passes over one filled level for every 20 anions, which in oxides usually puts it 0.2 to 0.7 eV under the highest, and with nitrogen can put it further. Its conduction edge passes over up to as many empty levels that are spread over fewer than ten atoms.", "run_times": ["r²SCAN and HSE06 on the channel in our DFT code, 2 runs (3 to 12 atoms): 22 to 28 s each on 16 vCPUs (AMD EPYC, Intel Xeon).", "melt, quench and vibrations of the glass with PET-MAD, 6 runs (105 atoms): 849 to 992 s each on 4 vCPUs (Intel Xeon).", "r²SCAN relaxation of the glass in our DFT code, 6 runs (105 atoms): 105 to 225 s each on 16 vCPUs (AMD EPYC).", "levels of the glass in our DFT code, once with HSE06 and twice with dielectric-dependent PBE0, 6 runs (105 atoms): 198 to 584 s each on 16 vCPUs (AMD EPYC, Intel Xeon).", "melt and quench of the film with PET-MAD, 16 runs (132 atoms): 910 to 2,129 s each on 4 vCPUs (AMD EPYC, Intel Xeon).", "relaxation of the sheet on the film with PET-MAD and D3, 16 runs (168 atoms): 279 to 630 s each on 4 vCPUs (AMD EPYC, Intel Xeon).", "r²SCAN+rVV10 relaxation of the stack in our DFT code, 16 runs (168 atoms): 64 to 217 s each on 16 vCPUs (AMD EPYC, Intel Xeon)."]}